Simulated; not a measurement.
{"series": "exchange with a surface group, as the crystal changes (reaction: AsH₃(g) + H* → AsH₂* + H₂(g); face: (001)-2×1; cover of the other sites: H)", "what_changes": "the crystal", "about": "These values are gathered from the members' own records, and the series may have further members that aren't given here. A pair of members is compared in the methods that have both. The methods disagree on it if two put it in opposite orders, each by more than any stated margin, and it's otherwise too close to tell if one is within that margin. Signs are counted likewise. A percentage is null where the mean size is within the margin. Agreement between methods doesn't show that they're right.", "quantities": [{"quantity": "the barrier from the lowest earlier minimum on the surface to the saddle, in eV", "methods_and_checks": ["Plane-wave PAW DFT on slabs in the DFT code, with no zero-point terms. A learned potential proposed the structures, r²SCAN+rVV10 converged them, and any other method is a single point on those. This sort of step hasn't been checked against measurements. Where 17 of our saddles' energies from the gas were set against experiments, mostly for small molecules on silicon and metals, r²SCAN+rVV10 was off by 0.38 eV on average (70% of their mean size), and too low in 16. On the same structures the error was 0.30 eV (55%) in rev-vdW-DF2, 0.28 eV (51%) in RPBE. RPBE has no dispersion term, so can put a state that dispersion binds, as it does a large adsorbed molecule, far too high. The methods' agreement is therefore also counted without it. A value “on a cluster” is a hybrid's on the slab, corrected to the named method on a cluster that is cut from it, and so isn't independent of that hybrid's."], "members": [{"member": "Ge, at a surface Ge atom", "r²SCAN+rVV10": 1.83, "CCSD(T) on a cluster": 2.27, "HSE06-D3(BJ)": 1.94, "rev-vdW-DF2": 1.6, "RPBE": 1.6, "ωB97M-V": 2.36}, {"member": "Si, at a surface Si atom", "r²SCAN+rVV10": 2.04, "CCSD(T) on a cluster": 2.43, "HSE06-D3(BJ)": 2.09, "rev-vdW-DF2": 1.9, "RPBE": 1.97, "ωB97M-V": 2.47}], "agreement": {"margin": 0.03, "all methods but CCSD(T) on a cluster and RPBE": {"on_each_member's_sign": {"agree": 2, "disagree": 0}, "on_each_pair's_order": {"agree": 1, "disagree": 0}}, "all methods": {"on_each_member's_sign": {"agree": 2, "disagree": 0}, "on_each_pair's_order": {"agree": 1, "disagree": 0}}, "HSE06-D3(BJ) against r²SCAN+rVV10": {"on_each_member's_sign": {"agree": 2, "disagree": 0}, "on_each_pair's_order": {"agree": 1, "disagree": 0}, "mean_difference": 0.08, "mean_absolute_difference_as_percent_of_the_mean_size": 4.1, "mean_absolute_difference_in_changes_between_members_as_percent_of_their_mean_size": 28.6}, "rev-vdW-DF2 against r²SCAN+rVV10": {"on_each_member's_sign": {"agree": 2, "disagree": 0}, "on_each_pair's_order": {"agree": 1, "disagree": 0}, "mean_difference": -0.185, "mean_absolute_difference_as_percent_of_the_mean_size": 9.6, "mean_absolute_difference_in_changes_between_members_as_percent_of_their_mean_size": 42.9}, "ωB97M-V against r²SCAN+rVV10": {"on_each_member's_sign": {"agree": 2, "disagree": 0}, "on_each_pair's_order": {"agree": 1, "disagree": 0}, "mean_difference": 0.48, "mean_absolute_difference_as_percent_of_the_mean_size": 24.8, "mean_absolute_difference_in_changes_between_members_as_percent_of_their_mean_size": 47.6}, "CCSD(T) on a cluster against r²SCAN+rVV10": {"on_each_member's_sign": {"agree": 2, "disagree": 0}, "on_each_pair's_order": {"agree": 1, "disagree": 0}, "mean_difference": 0.415, "mean_absolute_difference_as_percent_of_the_mean_size": 21.4, "mean_absolute_difference_in_changes_between_members_as_percent_of_their_mean_size": 23.8}, "RPBE against r²SCAN+rVV10": {"on_each_member's_sign": {"agree": 2, "disagree": 0}, "on_each_pair's_order": {"agree": 1, "disagree": 0}, "mean_difference": -0.15, "mean_absolute_difference_as_percent_of_the_mean_size": 7.8, "mean_absolute_difference_in_changes_between_members_as_percent_of_their_mean_size": 76.2}}}, {"quantity": "the largest rise on the whole way from the reactants to the products, any desorption included, in eV", "methods_and_checks": ["Plane-wave PAW DFT on slabs in the DFT code, with no zero-point terms. A learned potential proposed the structures, r²SCAN+rVV10 converged them, and any other method is a single point on those. This sort of step hasn't been checked against measurements. Where 17 of our saddles' energies from the gas were set against experiments, mostly for small molecules on silicon and metals, r²SCAN+rVV10 was off by 0.38 eV on average (70% of their mean size), and too low in 16. On the same structures the error was 0.30 eV (55%) in rev-vdW-DF2, 0.28 eV (51%) in RPBE. RPBE has no dispersion term, so can put a state that dispersion binds, as it does a large adsorbed molecule, far too high. The methods' agreement is therefore also counted without it. A value “on a cluster” is a hybrid's on the slab, corrected to the named method on a cluster that is cut from it, and so isn't independent of that hybrid's."], "members": [{"member": "Ge, at a surface Ge atom", "r²SCAN+rVV10": 1.83, "CCSD(T) on a cluster": 2.27, "HSE06-D3(BJ)": 1.94, "rev-vdW-DF2": 1.6, "RPBE": 1.8, "ωB97M-V": 2.36}, {"member": "Si, at a surface Si atom", "r²SCAN+rVV10": 2.04, "CCSD(T) on a cluster": 2.43, "HSE06-D3(BJ)": 2.09, "rev-vdW-DF2": 1.9, "RPBE": 2.18, "ωB97M-V": 2.47}], "agreement": {"margin": 0.03, "all methods but CCSD(T) on a cluster and RPBE": {"on_each_member's_sign": {"agree": 2, "disagree": 0}, "on_each_pair's_order": {"agree": 1, "disagree": 0}}, "all methods": {"on_each_member's_sign": {"agree": 2, "disagree": 0}, "on_each_pair's_order": {"agree": 1, "disagree": 0}}, "HSE06-D3(BJ) against r²SCAN+rVV10": {"on_each_member's_sign": {"agree": 2, "disagree": 0}, "on_each_pair's_order": {"agree": 1, "disagree": 0}, "mean_difference": 0.08, "mean_absolute_difference_as_percent_of_the_mean_size": 4.1, "mean_absolute_difference_in_changes_between_members_as_percent_of_their_mean_size": 28.6}, "rev-vdW-DF2 against r²SCAN+rVV10": {"on_each_member's_sign": {"agree": 2, "disagree": 0}, "on_each_pair's_order": {"agree": 1, "disagree": 0}, "mean_difference": -0.185, "mean_absolute_difference_as_percent_of_the_mean_size": 9.6, "mean_absolute_difference_in_changes_between_members_as_percent_of_their_mean_size": 42.9}, "ωB97M-V against r²SCAN+rVV10": {"on_each_member's_sign": {"agree": 2, "disagree": 0}, "on_each_pair's_order": {"agree": 1, "disagree": 0}, "mean_difference": 0.48, "mean_absolute_difference_as_percent_of_the_mean_size": 24.8, "mean_absolute_difference_in_changes_between_members_as_percent_of_their_mean_size": 47.6}, "CCSD(T) on a cluster against r²SCAN+rVV10": {"on_each_member's_sign": {"agree": 2, "disagree": 0}, "on_each_pair's_order": {"agree": 1, "disagree": 0}, "mean_difference": 0.415, "mean_absolute_difference_as_percent_of_the_mean_size": 21.4, "mean_absolute_difference_in_changes_between_members_as_percent_of_their_mean_size": 23.8}, "RPBE against r²SCAN+rVV10": {"on_each_member's_sign": {"agree": 2, "disagree": 0}, "on_each_pair's_order": {"agree": 1, "disagree": 0}, "mean_difference": 0.055, "mean_absolute_difference_as_percent_of_the_mean_size": 4.4, "mean_absolute_difference_in_changes_between_members_as_percent_of_their_mean_size": 81.0}}}, {"quantity": "the saddle's energy from the gas, in eV", "methods_and_checks": ["Plane-wave PAW DFT on slabs in the DFT code, with no zero-point terms. A learned potential proposed the structures, r²SCAN+rVV10 converged them, and any other method is a single point on those. This sort of step hasn't been checked against measurements. Where 17 of our saddles' energies from the gas were set against experiments, mostly for small molecules on silicon and metals, r²SCAN+rVV10 was off by 0.38 eV on average (70% of their mean size), and too low in 16. On the same structures the error was 0.30 eV (55%) in rev-vdW-DF2, 0.28 eV (51%) in RPBE. RPBE has no dispersion term, so can put a state that dispersion binds, as it does a large adsorbed molecule, far too high. The methods' agreement is therefore also counted without it. A value “on a cluster” is a hybrid's on the slab, corrected to the named method on a cluster that is cut from it, and so isn't independent of that hybrid's."], "members": [{"member": "Ge, at a surface Ge atom", "r²SCAN+rVV10": 1.63, "CCSD(T) on a cluster": 2.0, "HSE06-D3(BJ)": 1.61, "rev-vdW-DF2": 1.42, "RPBE": 1.8, "ωB97M-V": 2.09}, {"member": "Si, at a surface Si atom", "r²SCAN+rVV10": 1.84, "CCSD(T) on a cluster": 2.16, "HSE06-D3(BJ)": 1.76, "rev-vdW-DF2": 1.7, "RPBE": 2.18, "ωB97M-V": 2.19}], "agreement": {"margin": 0.03, "all methods but CCSD(T) on a cluster and RPBE": {"on_each_member's_sign": {"agree": 2, "disagree": 0}, "on_each_pair's_order": {"agree": 1, "disagree": 0}}, "all methods": {"on_each_member's_sign": {"agree": 2, "disagree": 0}, "on_each_pair's_order": {"agree": 1, "disagree": 0}}, "HSE06-D3(BJ) against r²SCAN+rVV10": {"on_each_member's_sign": {"agree": 2, "disagree": 0}, "on_each_pair's_order": {"agree": 1, "disagree": 0}, "mean_difference": -0.05, "mean_absolute_difference_as_percent_of_the_mean_size": 2.9, "mean_absolute_difference_in_changes_between_members_as_percent_of_their_mean_size": 28.6}, "rev-vdW-DF2 against r²SCAN+rVV10": {"on_each_member's_sign": {"agree": 2, "disagree": 0}, "on_each_pair's_order": {"agree": 1, "disagree": 0}, "mean_difference": -0.175, "mean_absolute_difference_as_percent_of_the_mean_size": 10.1, "mean_absolute_difference_in_changes_between_members_as_percent_of_their_mean_size": 33.3}, "ωB97M-V against r²SCAN+rVV10": {"on_each_member's_sign": {"agree": 2, "disagree": 0}, "on_each_pair's_order": {"agree": 1, "disagree": 0}, "mean_difference": 0.405, "mean_absolute_difference_as_percent_of_the_mean_size": 23.3, "mean_absolute_difference_in_changes_between_members_as_percent_of_their_mean_size": 52.4}, "CCSD(T) on a cluster against r²SCAN+rVV10": {"on_each_member's_sign": {"agree": 2, "disagree": 0}, "on_each_pair's_order": {"agree": 1, "disagree": 0}, "mean_difference": 0.345, "mean_absolute_difference_as_percent_of_the_mean_size": 19.9, "mean_absolute_difference_in_changes_between_members_as_percent_of_their_mean_size": 23.8}, "RPBE against r²SCAN+rVV10": {"on_each_member's_sign": {"agree": 2, "disagree": 0}, "on_each_pair's_order": {"agree": 1, "disagree": 0}, "mean_difference": 0.255, "mean_absolute_difference_as_percent_of_the_mean_size": 14.7, "mean_absolute_difference_in_changes_between_members_as_percent_of_their_mean_size": 81.0}}}, {"quantity": "the adsorption energy, in eV", "methods_and_checks": ["Plane-wave PAW DFT on slabs in the DFT code, with no zero-point terms. A learned potential proposed the structures, r²SCAN+rVV10 converged them, and any other method is a single point on those. This sort of step hasn't been checked against measurements. Where 17 of our saddles' energies from the gas were set against experiments, mostly for small molecules on silicon and metals, r²SCAN+rVV10 was off by 0.38 eV on average (70% of their mean size), and too low in 16. On the same structures the error was 0.30 eV (55%) in rev-vdW-DF2, 0.28 eV (51%) in RPBE. RPBE has no dispersion term, so can put a state that dispersion binds, as it does a large adsorbed molecule, far too high. The methods' agreement is therefore also counted without it. A value “on a cluster” is a hybrid's on the slab, corrected to the named method on a cluster that is cut from it, and so isn't independent of that hybrid's."], "members": [{"member": "Ge, at a surface Ge atom", "r²SCAN+rVV10": -0.21, "CCSD(T) on a cluster": -0.27, "HSE06-D3(BJ)": -0.33, "rev-vdW-DF2": -0.19, "RPBE": 0.2, "ωB97M-V": -0.27}, {"member": "Si, at a surface Si atom", "r²SCAN+rVV10": -0.2, "CCSD(T) on a cluster": -0.27, "HSE06-D3(BJ)": -0.34, "rev-vdW-DF2": -0.2, "RPBE": 0.2, "ωB97M-V": -0.28}], "agreement": {"margin": 0.03, "all methods but CCSD(T) on a cluster and RPBE": {"on_each_member's_sign": {"agree": 2, "disagree": 0}, "on_each_pair's_order": {"agree": 0, "disagree": 0, "too_close_to_tell": 1}}, "all methods": {"on_each_member's_sign": {"agree": 0, "disagree": 2}, "on_each_pair's_order": {"agree": 0, "disagree": 0, "too_close_to_tell": 1}}, "HSE06-D3(BJ) against r²SCAN+rVV10": {"on_each_member's_sign": {"agree": 2, "disagree": 0}, "on_each_pair's_order": {"agree": 0, "disagree": 0, "too_close_to_tell": 1}, "mean_difference": -0.13, "mean_absolute_difference_as_percent_of_the_mean_size": 63.4, "mean_absolute_difference_in_changes_between_members_as_percent_of_their_mean_size": null}, "rev-vdW-DF2 against r²SCAN+rVV10": {"on_each_member's_sign": {"agree": 2, "disagree": 0}, "on_each_pair's_order": {"agree": 0, "disagree": 0, "too_close_to_tell": 1}, "mean_difference": 0.01, "mean_absolute_difference_as_percent_of_the_mean_size": 4.9, "mean_absolute_difference_in_changes_between_members_as_percent_of_their_mean_size": null}, "ωB97M-V against r²SCAN+rVV10": {"on_each_member's_sign": {"agree": 2, "disagree": 0}, "on_each_pair's_order": {"agree": 0, "disagree": 0, "too_close_to_tell": 1}, "mean_difference": -0.07, "mean_absolute_difference_as_percent_of_the_mean_size": 34.1, "mean_absolute_difference_in_changes_between_members_as_percent_of_their_mean_size": null}, "CCSD(T) on a cluster against r²SCAN+rVV10": {"on_each_member's_sign": {"agree": 2, "disagree": 0}, "on_each_pair's_order": {"agree": 0, "disagree": 0, "too_close_to_tell": 1}, "mean_difference": -0.065, "mean_absolute_difference_as_percent_of_the_mean_size": 31.7, "mean_absolute_difference_in_changes_between_members_as_percent_of_their_mean_size": null}, "RPBE against r²SCAN+rVV10": {"on_each_member's_sign": {"agree": 0, "disagree": 2}, "on_each_pair's_order": {"agree": 0, "disagree": 0, "too_close_to_tell": 1}, "mean_difference": 0.405, "mean_absolute_difference_as_percent_of_the_mean_size": 197.6, "mean_absolute_difference_in_changes_between_members_as_percent_of_their_mean_size": null}}}, {"quantity": "the reaction energy, in eV", "methods_and_checks": ["Plane-wave PAW DFT on slabs in the DFT code, with no zero-point terms. A learned potential proposed the structures, r²SCAN+rVV10 converged them, and any other method is a single point on those. This sort of step hasn't been checked against measurements. Where 17 of our saddles' energies from the gas were set against experiments, mostly for small molecules on silicon and metals, r²SCAN+rVV10 was off by 0.38 eV on average (70% of their mean size), and too low in 16. On the same structures the error was 0.30 eV (55%) in rev-vdW-DF2, 0.28 eV (51%) in RPBE. RPBE has no dispersion term, so can put a state that dispersion binds, as it does a large adsorbed molecule, far too high. The methods' agreement is therefore also counted without it. A value “on a cluster” is a hybrid's on the slab, corrected to the named method on a cluster that is cut from it, and so isn't independent of that hybrid's."], "members": [{"member": "Ge, at a surface Ge atom", "r²SCAN+rVV10": -0.51, "CCSD(T) on a cluster": -0.5, "HSE06-D3(BJ)": -0.62, "rev-vdW-DF2": -0.56, "RPBE": -0.3, "ωB97M-V": -0.45}, {"member": "Si, at a surface Si atom", "r²SCAN+rVV10": -0.41, "CCSD(T) on a cluster": -0.39, "HSE06-D3(BJ)": -0.52, "rev-vdW-DF2": -0.44, "RPBE": -0.17, "ωB97M-V": -0.36}], "agreement": {"margin": 0.03, "all methods but CCSD(T) on a cluster and RPBE": {"on_each_member's_sign": {"agree": 2, "disagree": 0}, "on_each_pair's_order": {"agree": 1, "disagree": 0}}, "all methods": {"on_each_member's_sign": {"agree": 2, "disagree": 0}, "on_each_pair's_order": {"agree": 1, "disagree": 0}}, "HSE06-D3(BJ) against r²SCAN+rVV10": {"on_each_member's_sign": {"agree": 2, "disagree": 0}, "on_each_pair's_order": {"agree": 1, "disagree": 0}, "mean_difference": -0.11, "mean_absolute_difference_as_percent_of_the_mean_size": 23.9, "mean_absolute_difference_in_changes_between_members_as_percent_of_their_mean_size": 0.0}, "rev-vdW-DF2 against r²SCAN+rVV10": {"on_each_member's_sign": {"agree": 2, "disagree": 0}, "on_each_pair's_order": {"agree": 1, "disagree": 0}, "mean_difference": -0.04, "mean_absolute_difference_as_percent_of_the_mean_size": 8.7, "mean_absolute_difference_in_changes_between_members_as_percent_of_their_mean_size": 20.0}, "ωB97M-V against r²SCAN+rVV10": {"on_each_member's_sign": {"agree": 2, "disagree": 0}, "on_each_pair's_order": {"agree": 1, "disagree": 0}, "mean_difference": 0.055, "mean_absolute_difference_as_percent_of_the_mean_size": 12.0, "mean_absolute_difference_in_changes_between_members_as_percent_of_their_mean_size": 10.0}, "CCSD(T) on a cluster against r²SCAN+rVV10": {"on_each_member's_sign": {"agree": 2, "disagree": 0}, "on_each_pair's_order": {"agree": 1, "disagree": 0}, "mean_difference": 0.015, "mean_absolute_difference_as_percent_of_the_mean_size": 3.3, "mean_absolute_difference_in_changes_between_members_as_percent_of_their_mean_size": 10.0}, "RPBE against r²SCAN+rVV10": {"on_each_member's_sign": {"agree": 2, "disagree": 0}, "on_each_pair's_order": {"agree": 1, "disagree": 0}, "mean_difference": 0.225, "mean_absolute_difference_as_percent_of_the_mean_size": 48.9, "mean_absolute_difference_in_changes_between_members_as_percent_of_their_mean_size": 30.0}}}]}